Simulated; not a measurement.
{"formula": "Ag4In5", "space_group": "C2/m", "property": "optical response and colour of a metal", "method": {"name": "r²SCAN", "program": "dft", "known_error": "In our tests on 21 metals, its reflectance near 633 nm missed the measured one by 4 percentage points in the median, but by 19 to 28 in copper, TiN and AuAl₂, and in an earlier test by 38 in VN."}, "notes": ["The spectrum is that of independent particles, without local fields or spin–orbit coupling. The free electrons' damping isn't calculated, but taken as 0.1 eV. The transitions between bands are smeared by 0.1 eV, and their lifetimes, which would smooth peaks and dips, are left out.", "A reflectance is a flat surface's at normal incidence, and the colour is that of its mirror reflection in daylight. They and ε are means over polarisations. The film is free-standing and has that mean ε, and the sunlight is AM1.5G. The sphere is far smaller than the wavelength, and a value for a range is a mean over photon energy.", "r²SCAN puts the filled d bands of Ag too high, so any transitions from them begin too low, in a true metal by some tenths of an eV.", "The lowest plasmon is taken as the first energy at which ε₁ rises through zero with an ε₂ under 2, or under 5 if that zero is sharp. The strongest peak of energy loss can lie far higher. Over 8 eV ε₁ often grazes zero, so the plasmon can be many eV wide, and another zero could have counted. Its energy hasn't been tested against measurement."], "values": {"unscreened_plasma_energy_of_free_electrons_eV": 6.57, "least_unscreened_plasma_energy_over_polarisations_eV": 5.93, "polarisation_of_plasmon_and_onset": "in the direction in which the crystal conducts best", "lowest_plasmon_eV": 10.31, "interband_onset_eV": null, "reflectance_percent": {"450 nm": 82, "550 nm": 81, "633 nm": 80, "650 nm": 80}, "permittivity_at_633_nm": {"ε1": -26, "ε2": 22}, "interband_ε2": {"0.5 eV": 121, "0.75 eV": 87, "1 eV": 59, "1.25 eV": 41, "1.5 eV": 31, "2 eV": 21, "3 eV": 6.1, "5 eV": 2.1}, "plasmonic_quality_−ε1/ε2_at_633_nm": 1.2, "colour_CIELAB": {"L*": 92, "a*": 0, "b*": -1, "C*": 1}, "sunlight_absorbed_by_an_opaque_piece_percent": 18, "daylight_through_a_10_nm_film_percent": 17, "width_of_hyperbolic_range_eV": 0.0, "absorption_of_a_small_sphere_in_water_um2_per_um3": {"400 to 700 nm": 8.0, "700 to 1350 nm": 2.1}, "mean_interband_ε2_from_800_to_2500_nm": 63}, "structure": {"cell": {"a": 10.667, "b": 3.316, "c": 11.874, "beta": 108.89}, "sites": [["Ag", "4i", 0.3862, 0, 0.3952], ["Ag", "4i", 0.4618, 0, 0.1845], ["In", "2a", 0, 0, 0], ["In", "4i", 0.1211, 0, 0.3955], ["In", "4i", 0.2615, 0, 0.8186]], "relaxed_in": "r²SCAN", "starting_structure": "a calculated one from the Alexandria database"}, "ground_state": {"method": "r²SCAN", "program": "dft", "energy_above_hull_meV_per_atom": 74, "magnetic_order": "none"}, "notes_on_the_results": {"notes": ["The free electrons' plasma energy is 6.57 eV (7.4 along b, 6.3 at 42° from a and 5.9 at 24° from c). The plasmon is given for light polarised in the direction in which the crystal conducts best. With the transitions between bands, the lowest plasmon lies at 10.31 eV, where that polarisation's ε₁ rises through zero and ε₂, with the free electrons' part, is 0.88.", "For light polarised in the direction in which the crystal conducts best, the ε₂ of the transitions between bands is already over 1 at 0.3 eV, the lowest energy that is looked at, so no onset is given. A clear window, in which it stays under 1 just above the plasmon, is looked for only where the plasmon lies under 5 eV.", "At 633 nm, by axis, ε is −36 + 13i along b, −25 + 29i at 34° from a and −18 + 24i at 15° from c. Depending on the polarisation, the reflectance runs from 74 to 90%, a contrast of 15 points by the unrounded values.", "Between 0.5 and 5 eV, a small sphere of it in water absorbs with its most prominent peak at 4.90 eV, where its cross-section for each volume is 263 μm² per μm³ and ε is −3.4 + 1.5i for the polarisation that absorbs most. The sphere's plasmon needs ε₁ near −3.5 and a small ε₂."]}, "run_times": {"this_property": ["r²SCAN single point with independent-particle optics (9 atoms, 320 k-points, 129 bands, k·p interpolation between the k-points): 2.9 min on 4 vCPUs (AMD EPYC)."]}}